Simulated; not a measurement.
{"material": "ZrO2, as a (011) film at -3% biaxial strain", "series": ["ZrO2, in a cell of 32 formula units, as a film at -3% strain: the film's plane changes", "Fluorite oxides, in a cell of 32 formula units, as a (011) film at -3% strain: the host changes", "ZrO2, in a cell of 32 formula units, as a (011) film: the strain changes"], "method": "Plane-wave PAW DFT in our DFT code, with static nuclei, in a neutral periodic cell of 32 formula units, Zr32O64. Structures were searched with the learned potential PET-MAD, which also proposed the steps, and relaxed on r²SCAN+rVV10's forces at the k-point (¼, ¼, ¼). Values in r²SCAN, PBEsol and LDA are each relaxed again in that functional, on its own lattice, and HSE06's are single points on the r²SCAN+rVV10 structures. Energies, gaps and charges are taken on four k-points that include Γ, after a search for lower electronic states, which also tries spin in the main method, and in the others if the gap is narrow. A gap is between the last filled and the first empty level there, a defect's included. The smooth cutoff is centred at 570 eV, or 510 eV in HSE06. The film is a bulk cell with no surfaces, whose plane is held at this strain from the same composition's stress-free polar phase (positive is tensile). It can stretch and shear out of that plane. The polar phase's long axis is a, its polar and spacer layers alternate along b, and its polar axis is c. Space groups are those of the pure oxides. Each phase was tested for a plateau by relaxing its atoms further, towards 0.001 eV/Å, and then its cell if they moved, and any fall of over 0.5 meV per formula unit was kept. Coordinations are Hoppe's effective ones, with their weighted bond lengths. Each rival phase is clamped to the same plane, in the lowest of the orientations that fit it best. The polar phase has the film's named orientation, and is listed again in its own lowest one, which is the fair match for its rivals. Lattices are in the first one's axes. The other methods keep the main one's orientations, which needn't be their lowest, as the functionals differ in how far they favour a denser one. A phase that wasn't found may last in an orientation that fits less well. Two cells' levels are lined up by the mean electrostatic potential at their O atoms. There is no vibrational, surface or interface energy.", "known_errors": ["The checks against measurements give mean differences, for r²SCAN+rVV10 unless another method is named. Our marks were set beforehand. A value's is in brackets, and changes between compositions or stresses have to be within 50% of their size, with 80% going the right way.", "The polar phase's lattice constants, against measured ones of HfO2 with Ce, Y or Zr and of ZrO2: 0.6% off on 16 values (mark 1%). This met our marks.", "The HSE06 gap, against a film of Hf0.5Zr0.5O2: 6% too high on 1 value (mark 10%). This met our marks.", "The tetragonal phase's energy over the monoclinic's at 0 K, against the heats of that change in hot HfO2 and ZrO2: 28% too high on 2 values (mark 30%); the change is 98% off. This missed our marks.", "Whether the dopants with which one lab found a high remanent polarisation (Y, La, Sr, Ba, Nd, Sm and Er) favour polar over monoclinic HfO2, at 6.25%, more than those with a low one (Al, Ga, In, Mg, Co and Ni): 42 of 42 pairs go the right way. This met our marks. The order within either group wasn't tested.", "Which way HfO2's phases move with more Y, Sr, Ba, Mg or Ce, against experiment: 5 of 6 go the right way. This met our marks. The wrong one is Mg's.", "Other dopants weren't checked, nor the effects of vacancies or strain.", "VASP's r²SCAN+rVV10 differs by 6% on 23 energies (of 36 meV per formula unit on average).", "In undoped crystals, on 33 energies (of 47 meV per formula unit on average), the differences from the RPA are 6% for r²SCAN+rVV10, 33% for r²SCAN, 13% for PBEsol, 35% for LDA and 50% for HSE06.", "A doped cell's stress-free phases are searched twice, the second time harder. So a lower form may remain.", "Another quasi-random arrangement of the dopants changed 84 energies between phases by 24% on average, and 28 meV per formula unit at most."], "doubts": ["Some of these results are doubtful; see the notes after them."], "energy_over_the_polar_phase_meV_per_formula_unit": {"monoclinic (P2₁/c)": {"r²SCAN+rVV10": -84.4, "r²SCAN": -100.9, "PBEsol": -94.4, "LDA": -80.2, "HSE06": -114.7, "methods_agree_on_the_sign": "yes"}, "antipolar orthorhombic (Pbca)": {"r²SCAN+rVV10": -18.4, "r²SCAN": -15.7, "PBEsol": -14.4, "LDA": -15.0, "HSE06": -14.0, "methods_agree_on_the_sign": "yes"}, "tetragonal (P4₂/nmc)": {"r²SCAN+rVV10": -18.8, "PBEsol": -18.9, "LDA": -33.8, "HSE06": -16.0, "methods_agree_on_the_sign": "yes among these, but there is no value in r²SCAN"}, "best-oriented polar": {"r²SCAN+rVV10": 0.0, "r²SCAN": 0.0, "PBEsol": 0.0, "LDA": 0.0, "HSE06": 0.0, "methods_agree_on_the_sign": "too close to tell"}}, "lowest_of_these": {"r²SCAN+rVV10": "monoclinic", "r²SCAN": "monoclinic", "PBEsol": "monoclinic", "LDA": "monoclinic", "HSE06": "monoclinic"}, "changes": {"from": "ZrO2, as a (011) film at 0% biaxial strain", "the monoclinic (P2₁/c) phase's energy over that of the polar phase in the film's named orientation, in meV per formula unit": {"r²SCAN+rVV10": -149.7, "r²SCAN": -150.3, "PBEsol": -145.9, "LDA": -151.5, "HSE06": -154.6, "methods_agree_on_the_sign": "yes"}, "the antipolar orthorhombic (Pbca) phase's energy over that of the polar phase in the film's named orientation, in meV per formula unit": {"r²SCAN+rVV10": -5.0, "r²SCAN": -6.4, "PBEsol": -3.6, "LDA": -2.1, "HSE06": -7.5, "methods_agree_on_the_sign": "yes"}, "the tetragonal (P4₂/nmc) phase's energy over that of the polar phase in the film's named orientation, in meV per formula unit": {"r²SCAN+rVV10": -50.9, "PBEsol": -51.6, "LDA": -56.5, "HSE06": -52.9, "methods_agree_on_the_sign": "yes among these, but there is no value in r²SCAN"}, "the best-oriented polar phase's energy over that of the polar phase in the film's named orientation, in meV per formula unit": {"r²SCAN+rVV10": 0.0, "r²SCAN": 0.0, "PBEsol": 0.0, "LDA": 0.0, "HSE06": 0.0, "methods_agree_on_the_sign": "too close to tell"}, "the polar phase's gap, in eV": {"r²SCAN+rVV10": 0.04, "r²SCAN": 0.02, "PBEsol": 0.01, "LDA": 0.01, "HSE06": 0.04, "methods_agree_on_the_sign": "too close to tell"}, "the polar phase's last filled and first empty levels, in eV": {"HSE06": [0.06, 0.1]}}, "phases": {"polar orthorhombic (Pca2₁)": {"search": "PET-MAD relaxed 1 start, of which 1 kept this phase, and r²SCAN+rVV10 refined 1.", "r²SCAN+rVV10": {"a_b_c_A": [5.113, 5.075, 5.071], "angles_deg": [86.6, 90.0, 90.0], "volume_per_cation_site_A3": 32.84, "by_element": {"Zr": {"coordination": 6.8, "bond_A": 2.127, "bader_charge_e": 2.69}, "O": {"coordination": 3.4, "bond_A": 2.126, "bader_charge_e": -1.34}}, "mean_anion_shifts_from_fluorite_A": {"tetragonal_along_a": 0.34, "polar_along_c": 0.304, "antipolar_along_c": 0.286}, "mean_stress_in_the_plane_GPa": -11.8}, "r²SCAN": {"a_b_c_A": [5.127, 5.085, 5.086], "angles_deg": [86.6, 90.0, 90.0]}, "PBEsol": {"a_b_c_A": [5.099, 5.067, 5.063], "angles_deg": [86.5, 90.0, 90.0]}, "LDA": {"a_b_c_A": [5.057, 5.034, 5.024], "angles_deg": [86.5, 90.0, 90.0]}, "gap_eV": {"r²SCAN+rVV10": 4.44, "r²SCAN": 4.42, "PBEsol": 3.88, "LDA": 3.91, "HSE06": 5.56}}, "monoclinic (P2₁/c)": {"search": "PET-MAD relaxed 2 starts, of which 2 kept this phase, and r²SCAN+rVV10 refined 2.", "r²SCAN+rVV10": {"a_b_c_A": [5.113, 5.403, 5.175], "angles_deg": [82.2, 90.0, 90.0], "volume_per_cation_site_A3": 35.41, "by_element": {"Zr": {"coordination": 6.5, "bond_A": 2.138, "bader_charge_e": 2.69}, "O": {"coordination": 3.4, "bond_A": 2.141, "bader_charge_e": -1.34}}, "mean_stress_in_the_plane_GPa": 1.0}, "r²SCAN": {"a_b_c_A": [5.127, 5.416, 5.185], "angles_deg": [82.3, 90.0, 90.0]}, "PBEsol": {"a_b_c_A": [5.099, 5.392, 5.168], "angles_deg": [82.2, 90.0, 90.0]}, "LDA": {"a_b_c_A": [5.057, 5.35, 5.136], "angles_deg": [82.1, 90.0, 90.0]}, "gap_eV": {"r²SCAN+rVV10": 4.46, "r²SCAN": 4.46, "PBEsol": 3.9, "LDA": 3.91, "HSE06": 5.55}, "last_filled_and_first_empty_levels'_shifts_from_the_polar_phase_eV": {"HSE06": [-0.13, -0.15]}}, "antipolar orthorhombic (Pbca)": {"search": "PET-MAD relaxed 6 starts, of which 6 kept this phase, and r²SCAN+rVV10 refined 4.", "r²SCAN+rVV10": {"a_b_c_A": [5.113, 5.047, 5.07], "angles_deg": [86.9, 90.0, 90.0], "volume_per_cation_site_A3": 32.66, "by_element": {"Zr": {"coordination": 6.8, "bond_A": 2.129, "bader_charge_e": 2.69}, "O": {"coordination": 3.4, "bond_A": 2.127, "bader_charge_e": -1.34}}, "mean_stress_in_the_plane_GPa": -12.0}, "r²SCAN": {"a_b_c_A": [5.127, 5.057, 5.084], "angles_deg": [86.9, 90.0, 90.0]}, "PBEsol": {"a_b_c_A": [5.099, 5.039, 5.06], "angles_deg": [86.8, 90.0, 90.0]}, "LDA": {"a_b_c_A": [5.057, 5.007, 5.02], "angles_deg": [86.8, 90.0, 90.0]}, "gap_eV": {"r²SCAN+rVV10": 4.35, "r²SCAN": 4.34, "PBEsol": 3.8, "LDA": 3.81, "HSE06": 5.49}, "last_filled_and_first_empty_levels'_shifts_from_the_polar_phase_eV": {"HSE06": [-0.11, -0.18]}}, "tetragonal (P4₂/nmc)": {"search": "PET-MAD relaxed 2 starts, of which 1 kept this phase, and r²SCAN+rVV10 refined 1.", "r²SCAN+rVV10": {"a_b_c_A": [5.113, 5.07, 5.198], "angles_deg": [85.3, 90.1, 90.1], "volume_per_cation_site_A3": 33.57, "by_element": {"Zr": {"coordination": 6.5, "bond_A": 2.14, "bader_charge_e": 2.69}, "O": {"coordination": 3.2, "bond_A": 2.14, "bader_charge_e": -1.35}}, "mean_stress_in_the_plane_GPa": -2.7}, "PBEsol": {"a_b_c_A": [5.099, 5.06, 5.181], "angles_deg": [85.3, 90.1, 90.1]}, "LDA": {"a_b_c_A": [5.057, 5.01, 5.09], "angles_deg": [86.0, 90.1, 90.1]}, "gap_eV": {"r²SCAN+rVV10": 4.55, "PBEsol": 3.97, "LDA": 3.93, "HSE06": 5.67}, "last_filled_and_first_empty_levels'_shifts_from_the_polar_phase_eV": {"HSE06": [-0.23, -0.12]}}, "best-oriented polar": {"search": "PET-MAD relaxed 1 start, of which 1 kept this phase, and r²SCAN+rVV10 refined 1.", "r²SCAN+rVV10": {"a_b_c_A": [5.113, 5.075, 5.071], "angles_deg": [86.6, 90.0, 90.0], "volume_per_cation_site_A3": 32.84, "by_element": {"Zr": {"coordination": 6.8, "bond_A": 2.127, "bader_charge_e": 2.69}, "O": {"coordination": 3.4, "bond_A": 2.126, "bader_charge_e": -1.34}}, "mean_anion_shifts_from_fluorite_A": {"tetragonal_along_a": 0.34, "polar_along_c": 0.304, "antipolar_along_c": 0.286}, "mean_stress_in_the_plane_GPa": -11.8}, "r²SCAN": {"a_b_c_A": [5.127, 5.085, 5.086], "angles_deg": [86.6, 90.0, 90.0]}, "PBEsol": {"a_b_c_A": [5.099, 5.067, 5.063], "angles_deg": [86.5, 90.0, 90.0]}, "LDA": {"a_b_c_A": [5.057, 5.034, 5.024], "angles_deg": [86.5, 90.0, 90.0]}, "gap_eV": {"r²SCAN+rVV10": 4.44, "r²SCAN": 4.42, "PBEsol": 3.88, "LDA": 3.91, "HSE06": 5.56}, "last_filled_and_first_empty_levels'_shifts_from_the_polar_phase_eV": {"HSE06": [0.0, 0.0]}}, "non-polar orthorhombic (Pbcn)": {"not_found": "It wasn't found without stress, so it wasn't tried as a film."}}, "r²SCAN+rVV10_structure_of_the_polar_phase": {"cell_A": [[10.225, 0.0, 0.0], [0.0, 10.147, 0.276], [0.0, 0.329, 10.137]], "fractional_positions": {"Zr": "0.0136 0.0085 0.0019; 0.0136 0.0085 0.5019; 0.9843 0.2415 0.2481; 0.9843 0.2415 0.7481; 0.0136 0.5085 0.0019; 0.0136 0.5085 0.5019; 0.9843 0.7415 0.2481; 0.9843 0.7415 0.7481; 0.2363 0.0085 0.2519; 0.2363 0.0085 0.7519; 0.2658 0.2415 0.9981; 0.2658 0.2415 0.4981; 0.2363 0.5085 0.2519; 0.2363 0.5085 0.7519; 0.2658 0.7415 0.9981; 0.2658 0.7415 0.4981; 0.5136 0.0085 0.0019; 0.5136 0.0085 0.5019; 0.4843 0.2415 0.2481; 0.4843 0.2415 0.7481; 0.5136 0.5085 0.0019; 0.5136 0.5085 0.5019; 0.4843 0.7415 0.2481; 0.4843 0.7415 0.7481; 0.7363 0.0085 0.2519; 0.7363 0.0085 0.7519; 0.7658 0.2415 0.9981; 0.7658 0.2415 0.4981; 0.7363 0.5085 0.2519; 0.7363 0.5085 0.7519; 0.7658 0.7415 0.9981; 0.7658 0.7415 0.4981", "O": "0.1306 0.1476 0.1267; 0.1194 0.1476 0.3767; 0.1306 0.1476 0.6267; 0.1194 0.1476 0.8767; 0.0659 0.4147 0.1857; 0.1840 0.4147 0.4357; 0.0659 0.4147 0.6857; 0.1840 0.4147 0.9357; 0.1306 0.6476 0.1267; 0.1194 0.6476 0.3767; 0.1306 0.6476 0.6267; 0.1194 0.6476 0.8767; 0.0659 0.9147 0.1857; 0.1840 0.9147 0.4357; 0.0659 0.9147 0.6857; 0.1840 0.9147 0.9357; 0.3822 0.1075 0.1269; 0.3678 0.1075 0.3769; 0.3822 0.1075 0.6269; 0.3678 0.1075 0.8769; 0.3140 0.3410 0.1807; 0.4360 0.3410 0.4306; 0.3140 0.3410 0.6807; 0.4360 0.3410 0.9306; 0.3822 0.6075 0.1269; 0.3678 0.6075 0.3769; 0.3822 0.6075 0.6269; 0.3678 0.6075 0.8769; 0.3140 0.8410 0.1807; 0.4360 0.8410 0.4306; 0.3140 0.8410 0.6807; 0.4360 0.8410 0.9306; 0.6306 0.1476 0.1267; 0.6194 0.1476 0.3767; 0.6306 0.1476 0.6267; 0.6194 0.1476 0.8768; 0.5659 0.4147 0.1857; 0.6840 0.4147 0.4357; 0.5659 0.4147 0.6857; 0.6840 0.4147 0.9357; 0.6306 0.6476 0.1267; 0.6194 0.6476 0.3767; 0.6306 0.6476 0.6267; 0.6194 0.6476 0.8767; 0.5659 0.9147 0.1857; 0.6840 0.9147 0.4357; 0.5659 0.9147 0.6857; 0.6840 0.9147 0.9357; 0.8822 0.1075 0.1269; 0.8678 0.1075 0.3769; 0.8822 0.1075 0.6269; 0.8678 0.1075 0.8769; 0.8140 0.3410 0.1807; 0.9360 0.3410 0.4306; 0.8140 0.3410 0.6807; 0.9360 0.3410 0.9306; 0.8822 0.6075 0.1269; 0.8678 0.6075 0.3769; 0.8822 0.6075 0.6269; 0.8678 0.6075 0.8769; 0.8140 0.8410 0.1807; 0.9360 0.8410 0.4306; 0.8140 0.8410 0.6807; 0.9360 0.8410 0.9306"}}, "notes_on_the_results": {"doubts": ["In r²SCAN, the tetragonal phase distorted past our own limits for counting it as that phase. It ended 0.32 Å rms from the pure tetragonal phase, with 0 atoms over 0.7 Å from its sites, and 39% of the way to the monoclinic phase."]}, "run_times": ["one phase's search with PET-MAD, and its r²SCAN+rVV10 relaxations in our DFT code, 5 runs (96 atoms): 53 to 155 s each on 4 vCPUs (AMD EPYC).", "tighter r²SCAN+rVV10 relaxations of the phases in our DFT code, 6 runs (96 atoms): 43 to 73 s each on 8 vCPUs (AMD EPYC, AMD EPYC 9755).", "one phase's r²SCAN+rVV10 relaxations in our DFT code as a clamped film, with starts and steps from PET-MAD, 5 runs (96 atoms): 61 to 213 s each on 8 vCPUs (AMD EPYC, AMD EPYC 9755, Intel Xeon).", "r²SCAN+rVV10 single points in our DFT code, with a search for lower electronic states and Bader charges (96 atoms): 1,329 s on 8 vCPUs (AMD EPYC 9755).", "the phases, bands and saddle relaxed again in r²SCAN, in our DFT code, with steps from PET-MAD (96 atoms): 1,456 s on 8 vCPUs (AMD EPYC 9755).", "tighter r²SCAN relaxations of the phases in our DFT code (96 atoms): 170 s on 8 vCPUs (AMD EPYC 9755).", "r²SCAN single points in our DFT code, with a search for lower electronic states (96 atoms): 523 s on 8 vCPUs (AMD EPYC 9755).", "the phases, bands and saddle relaxed again in PBEsol, in our DFT code, with steps from PET-MAD (96 atoms): 909 s on 8 vCPUs (AMD EPYC 9755).", "tighter PBEsol relaxations of the phases in our DFT code (96 atoms): 132 s on 8 vCPUs (AMD EPYC 9755).", "PBEsol single points in our DFT code, with a search for lower electronic states (96 atoms): 162 s on 8 vCPUs (AMD EPYC 9755).", "the phases, bands and saddle relaxed again in LDA, in our DFT code, with steps from PET-MAD (96 atoms): 1,043 s on 8 vCPUs (AMD EPYC 9755).", "tighter LDA relaxations of the phases in our DFT code (96 atoms): 131 s on 8 vCPUs (AMD EPYC 9755).", "LDA single points in our DFT code, with a search for lower electronic states (96 atoms): 136 s on 8 vCPUs (AMD EPYC 9755).", "HSE06 single points in our DFT code, with a search for lower electronic states (96 atoms): 54 s on one H100."]}